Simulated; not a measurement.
{"formula": "La", "space_group": "P6_3/mmc", "property": "orbital make-up of the electronic states", "method": {"name": "r²SCAN, with Löwdin's projections of the states", "program": "our DFT code", "known_error": "In our tests on 61 crystals, our DFT code and VASP agreed within 0.05 eV on a centre and 1 point on a share nine times in ten, but another choice of orbitals often changes a share by 10 to 60% of itself, and typically moves a centre by 0.1 eV, or by 0.3 for an early metal's d and 0.7 for a metal's p."}, "notes": ["Our DFT code projects the states on free atoms' orbitals, made orthogonal by Löwdin's method, and our own script averages over energy, so counts and shares are approximate.", "A shell's centre is the mean energy of the middle 80% of its filled states, over all its element's atoms, and its marks are the means around their 10% and 90% points. Its count includes its share of the bonds, so a formally empty shell has one too.", "Energies are from the Fermi level, and states are counted down to −12 eV, or −17 for La 5d. A shell may have gaps between its marks, so its centre is a mean and needn't be a level. Weight in a distant band can pull a mark far out, and the centre too.", "Densities of states are of both spins, and are converged to about 5%, except beside narrow peaks and in dips. Those at the Fermi level are averaged over about 0.1 eV, so beside a steep edge they take in its tail.", "The rest of the states lies in shells that aren't named, such as most elements' outer s, or in no orbital, as between the atoms. Most metals' empty p shells aren't projected on, so their neighbours' counts and shares take in part of that weight.", "The d shell of La is wide enough to take in part of the neighbours' states, so its weight in the filled states and at the Fermi level can be too high.", "The f shell of La is empty in the free atom, so its count is mixed in from other states, and its weight in the filled states and at the Fermi level depends much on the projection."], "structure": {"cell": {"a": 3.781, "c": 12.035}, "sites": [["La", "2a", 0, 0, 0], ["La", "2c", "1/3", "2/3", 0.25]], "relaxed_in": "r²SCAN", "starting_structure": "a measured one from the Crystallography Open Database"}, "values": {"filled_shells": {"La 5d": {"electrons_per_atom": 2.3, "centre_eV": -0.92, "lower_mark_eV": -1.6, "upper_mark_eV": -0.2}, "La 4f": {"electrons_per_atom": 0.1, "centre_eV": -0.6, "lower_mark_eV": -1.3, "upper_mark_eV": -0.1}}, "states_at_the_fermi_level_per_eV_per_atom": 1.63, "mean_states_per_eV_per_atom_in_ranges_from_the_fermi_level": {"−1.5 to 0 eV": 1.59, "−0.3 to 0 eV": 1.28, "0 to 0.3 eV": 1.76, "0 to 1.5 eV": 1.77}, "shares_at_the_fermi_level_percent": {"La 5d": 80, "La 4f": 9, "the rest": 11}, "states_at_the_fermi_level_per_eV_per_atom_of_its_element": {"La 5d": 1.3, "La 4f": 0.15}}, "ground_state": {"method": "r²SCAN", "program": "our DFT code", "energy_above_hull_meV_per_atom": 0, "magnetic_order": "none"}, "notes_on_the_results": {"notes": ["Within 1.5 eV of the Fermi level the density of states, per eV and atom and averaged over about 0.1 eV, is highest (2.65) at the upper end of that range. Within 1.5 eV of the Fermi level it is lowest (1.14) at −0.15 eV."]}, "run_times": {"this_property": ["Our DFT code, r²SCAN single point with density of states (4 atoms, 363 k-points, 2,400-point k-mesh for the density of states): 25 s on 4 vCPUs (Intel Xeon)."]}}